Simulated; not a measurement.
{"formula": "Zr2Ir3PtSi4", "space_group": "P-4m2", "property": "relaxed structure and formation energy", "method": {"name": "r²SCAN", "program": "our DFT code", "known_error": "On alloys and other crystals with few anions or none in our tests, it missed measured formation enthalpies by 0.05 eV per atom and volumes by 1.5% on average. Its competing phases and elements may have used any of our builds. Put on one zero, their energies agreed within 0.13 meV per atom in nine of ten, but about one magnetic run in fifty ended in another state."}, "notes": ["A learned potential took the relaxation's first steps, and DFT finished it. No distortion of lower symmetry was looked for, except any that an order of spins or orbitals brings, so the crystal may be unstable against one.", "The values with spin–orbit coupling rest on a further run, with no atom moved. All the others leave it out. In our tests on six compounds, our DFT code and VASP differed by 0.01 eV per atom on average in the coupling's effect on the formation energy.", "The hull is built from a list of measured and predicted phases of these elements, in the same method. Most of those were relaxed by a learned potential and then loosely by DFT, which in a few left the potential's cell as it was.", "In our tests the cohesive energies of 22 transition metals missed by 0.4 eV per atom on average, and a compound carries its elements' errors in proportion.", "The states at the Fermi level are averaged over about 0.1 eV.", "A label such as Ir1 counts that element's sites, in the structure's order.", "The formation energy is relative to ω-Zr (lower in r²SCAN than its usual form), fcc Ir, fcc Pt and diamond Si.", "Our list of phases has no other structure of this formula, so none was compared."], "structure": {"cell": {"a": 3.967, "c": 10.028}, "sites": [["Zr", "2g", 0, 0.5, 0.2476], ["Ir", "1a", 0, 0, 0], ["Ir", "2g", 0, 0.5, 0.63], ["Pt", "1b", 0.5, 0.5, 0], ["Si", "1c", 0.5, 0.5, 0.5], ["Si", "1d", 0, 0, 0.5], ["Si", "2g", 0, 0.5, 0.8588]], "relaxed_in": "r²SCAN", "before_relaxation": {"source": "a calculated one from the Alexandria database", "space_group": "P-4m2", "cell": {"a": 4.02, "c": 9.954}, "sites": [["Zr", "2g", 0, 0.5, 0.2535], ["Ir", "1a", 0, 0, 0], ["Ir", "2g", 0, 0.5, 0.6278], ["Pt", "1b", 0.5, 0.5, 0], ["Si", "1c", 0.5, 0.5, 0.5], ["Si", "1d", 0, 0, 0.5], ["Si", "2g", 0, 0.5, 0.8593]]}}, "values": {"formation_energy_eV_per_atom": -0.986, "energy_above_hull_meV_per_atom": 46, "cohesive_energy_eV_per_atom": 6.7, "band_gap_eV": 0.0, "states_at_fermi_level_per_eV_per_atom": 0.28, "unenhanced_sommerfeld_coefficient_mJ_per_K2_per_mol_of_atoms": 0.67, "density_g_per_cm3": 11.22, "volume_Å3_per_atom": 15.78, "magnetic_order": "none", "formation_energy_with_spin_orbit_eV_per_atom": -0.974, "band_gap_with_spin_orbit_eV": 0.0, "states_at_fermi_level_with_spin_orbit_per_eV_per_atom": 0.3, "dimensions_of_bonding": 3, "is_polar": false, "nearest_neighbours_Å": {"Ir–Si": 2.29, "Pt–Si": 2.44, "Zr–Si": 3.0}, "neighbours": {"Zr": "8 Si (4 at 3.00 and 4 at 3.22 Å), 6 Ir (4 at 3.06 and 2 at 3.18 Å) and 2 Pt at 3.18 Å", "Ir1": "4 Si at 2.44 Å, 4 Pt at 2.80 Å and 4 Zr at 3.18 Å [distorted cuboctahedron]", "Ir2": "5 Si (1 at 2.29 and 4 at 2.37 Å) and 4 Zr at 3.06 Å", "Pt": "4 Si at 2.44 Å, 4 Ir at 2.80 Å and 4 Zr at 3.18 Å [distorted cuboctahedron]", "Si1 and Si2": "4 Ir at 2.37 Å, 4 Si at 2.80 Å and 4 Zr at 3.22 Å", "Si3": "3 Ir (1 at 2.29 and 2 at 2.44 Å), 2 Pt at 2.44 Å and 4 Zr at 3.00 Å"}, "shortest_distances_of_other_pairs_Å": {"Ir–Ir": 3.83, "Zr–Zr": 3.97, "Pt–Pt": 3.97}, "lowest_mixture_of_other_formulas": [{"formula": "ZrIrSi", "space_group": "Pnma", "share_of_atoms": 0.45, "formation_energy_eV_per_atom": -1.2, "structure_is_from": "the Materials Project"}, {"formula": "Ir3PtSi4", "space_group": "Pm", "share_of_atoms": 0.4, "formation_energy_eV_per_atom": -0.768, "structure_is_from": "our own calculations"}, {"formula": "ZrPtSi", "space_group": "Pnma", "share_of_atoms": 0.15, "formation_energy_eV_per_atom": -1.236, "structure_is_from": "the Materials Project"}], "energy_above_that_mixture_meV_per_atom": 46}, "notes_on_the_results": {"notes": ["No lower state came from starting with parallel or opposed spins."]}, "run_times": {"relaxation_and_ground_state": ["The learned potential PET-MAD, first guess at the structure, which DFT may not use (10 atoms): 13 s on 4 vCPUs (AMD EPYC).", "Our DFT code, r²SCAN single point, 11 runs: from 11 s (10 atoms, 196 k-points, light settings) to 41 s (20 atoms, 98 k-points, spin-polarised, light settings) on 4 vCPUs (AMD EPYC), summing to 3.8 min.", "Our DFT code, r²SCAN single point, 2 runs (20 atoms, spin-polarised, light settings): 16 s (100 k-points) and 28 s (128 k-points) on 16 vCPUs (AMD EPYC).", "Our DFT code, r²SCAN relaxation (10 atoms, 256 k-points, 7 steps): 13 s on 16 vCPUs (AMD EPYC).", "Our DFT code, r²SCAN single point with band energies (10 atoms, 294 k-points, bands at 149 k-points): 12 s on 16 vCPUs (AMD EPYC).", "Our DFT code, r²SCAN single point with density of states (10 atoms, 150 k-points, 1,200-point k-mesh for the density of states): 26 s on 4 vCPUs (AMD EPYC).", "Our DFT code, r²SCAN+SOC single point with density of states (10 atoms, 150 k-points, 1,200-point k-mesh for the density of states): 28 s on 16 vCPUs (AMD EPYC).", "Together these used 44 vCPU-minutes."]}}